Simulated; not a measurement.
{"formula": "SrWO4", "space_group": "I4_1/a", "property": "relaxed structure and ground state", "method": {"name": "PBE0", "program": "dft", "in_general": "The crystal is relaxed with density functional theory in a plane-wave PAW code, using PBE0, a hybrid functional with a quarter of exact exchange, with spin. DFT starts from a learned potential's guess (PET-MAD or PET-OMat) where that lies near the starting structure, and from the starting structure too where the guess goes far. A few collinear magnetic orders are tried wherever a moment survives, and the relaxation keeps the starting symmetry unless such an order lowers it. All this is at 0 K, for perfectly ordered crystals, without zero-point energy, spin–orbit coupling, a Hubbard U or long-range dispersion forces. Here r²SCAN relaxes each crystal first and searches its magnetic orders. PBE0 then relaxes it again on a coarser k-mesh, and its energy is corrected to the usual mesh by the change that r²SCAN shows between the two. In HSE06, where we tested it, that leaves an error of about 2 meV per atom in an insulator, and up to 20 in a metal. Where both functionals give a crystal no moments and a gap of over 0.15 eV, and r²SCAN shows that the coarser mesh displaces its structure, that is corrected in the same way."}, "structure": {"origin_choice": 2, "cell": {"a": 5.445, "c": 11.965}, "sites": [["Sr", "4a", 0, 0.25, 0.125], ["W", "4b", 0, 0.25, 0.625], ["O", "16f", 0.1383, 0.0154, 0.707]], "relaxed_in": "PBE0", "starting_structure": "a calculated one from the Materials Project", "before_relaxation": {"space_group": "I4_1/a", "origin_choice": 2, "cell": {"a": 5.44, "c": 11.94}, "sites": [["Sr", "4a", 0, 0.25, 0.125], ["W", "4b", 0, 0.25, 0.625], ["O", "16f", 0.1422, 0.0144, 0.708]]}}, "values": {"volume_Å3_per_atom": 14.78, "density_g_per_cm3": 6.28, "formation_energy_eV_per_atom": -2.702, "band_gap_eV": 6.95, "least_direct_gap_eV": 6.95, "magnetic_order": "none"}, "notes_on_the_results": {"notes": ["Relaxed SrWO₄: space group I4_1/a, 12 atoms in the primitive cell, 14.78 Å³ per atom, 6.28 g/cm³", "Neighbours: Sr has 8 O (4 at 2.59 and 4 at 2.63 Å) [SrO₈ triangular dodecahedron]. W has 4 O at 1.78 Å [WO₄ tetrahedron]. O has 1 W at 1.78 Å and 2 Sr at 2.59 and 2.63 Å. The shortest Sr–W distance is 3.85 Å.", "Formation energy: −2.702 eV per atom, from fcc Sr (space group Fm-3m), bcc W (space group Im-3m) and O₂ molecules.", "Magnetism: no moments.", "r²SCAN had relaxed the crystal to 14.66 Å³ per atom.", "Band gap (PBE0): 6.95 eV, direct, at Γ. On this structure r²SCAN's gap is 5.06 eV, and direct."]}, "run_times": {"this_calculation": ["r²SCAN single point, 4 runs (12 atoms): from 3 s (16 k-points) to 7 s (200 k-points) on 4 vCPUs (AMD EPYC), summing to 21 s.", "r²SCAN relaxation (12 atoms, 75 k-points, 5 steps): 6 s on 4 vCPUs (AMD EPYC).", "PBE0 relaxation (12 atoms, 16 k-points, 5 steps): 21 s on 16 vCPUs (AMD EPYC).", "r²SCAN single point with band energies, 2 runs (12 atoms, 75 k-points): 4 s (bands at 3 k-points) and 7 s (bands at 49 k-points) on 4 vCPUs (AMD EPYC).", "PBE0 single point with band energies (12 atoms, 32 k-points, bands at 1 k-point): 31 s on 16 vCPUs (Intel Xeon).", "Together these used 16 vCPU-minutes."]}}